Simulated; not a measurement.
{"material": "amorphous SiO₂/largely crystalline HfO₂ with an oxide layer of 50% Ce and 50% Ga", "family": "dipole layers between amorphous silica and largely crystalline hafnia", "design": {"dopant": "Ce", "codopant": "Ga", "share": 50}, "added_cations_1e14_per_cm2": {"Ce": 3.63, "Ga": 3.63}, "method": "Learned potentials made this structure. NEP89 quenched the two films, and PET-MAD relaxed them, and then, with every mass set to 25 u, melted the middle of the stack at 5000 K, held it at 3200 K for 4.5 ps, cooled it to 1400 K in 9 ps and then to 100 K, and relaxed it. r²SCAN at 500 eV (PAW, Γ point, dipole correction) then relaxed it for up to 12 steps, towards 0.12 eV/Å. Atoms tagged 0 stayed where the potentials put them, and those tagged 2 moved as one body. The undoped stacks' and crystalline oxides' values were calculated beforehand in the DFT code, with the same PAW files. A threshold shift is the vacuum step of a blank, which is the same stack with a layer of HfO₂, less this stack's.", "check_against_measurements": "This method missed its check: for six elements, differences between mean shifts were 0.32 V off, where 0.25 was allowed and predicting no change gives 0.44. That supports a large change's direction, and not its size. The other quantities are unchecked. No measured shift was compared for Ce. No measured shift was compared for Ga.", "limits": "There is no silicon channel, gate metal or fixed charge, and the layer was put at the interface by hand. The potentials have no explicit long-range electrostatics. PET-MAD's energies favour large dipoles more than r²SCAN's do, so it probably exaggerates differences between layers. The slab's free faces can set its gap. The melt's height is fixed by an assumed volume for each oxide, which the added thickness mostly repeats.", "note": "This is one small glass. Its step scatters from glass to glass by 0.6 to 1.2 V, depending on the layer, so only the mean of many is a prediction. A state's shares are as the DFT code divides it among the atoms, and another division would give other shares.", "zero_of_the_shifts": "The blank only adds HfO₂ to HfO₂, which should shift nothing, yet its vacuum step lies 0.26 ± 0.05 V from that of the stack with no layer, for an unknown cause. So the zero of these shifts is unsure by about that much, and those from the blank were mostly more negative than the measured ones. This layer's mean shift is negative from the blank and positive from the stack with no layer, so the calculation doesn't show which way it moves a threshold.", "threshold_shift_of_all_cells_V": {"mean": -0.253, "standard_error": 0.059, "cells": 126, "mean_from_the_stack_with_no_layer": 0.024}, "r2SCAN": {"vacuum_step_hafnia_less_silica_eV": -0.674, "slab_gap_eV": 1.577, "highest_filled_state_shares": {"Si": 0.0, "O": 0.95, "Hf": 0.04, "Ga": 0.0, "Ce": 0.01}, "lowest_empty_state_shares": {"Si": 0.0, "O": 0.04, "Hf": 0.0, "Ga": 0.0, "Ce": 0.95}, "threshold_shift_V": -0.719, "largest_force_left_eV_per_angstrom": 0.097, "dopants": {"Ce": {"effective_coordination_number": 4.68, "oxygen_bond_angstrom": 2.208, "share_of_its_oxygens_on_Si": 0.0, "share_of_its_oxygens_on_Hf": 0.94}, "Ga": {"effective_coordination_number": 3.98, "oxygen_bond_angstrom": 1.863, "share_of_its_oxygens_on_Si": 0.4, "share_of_its_oxygens_on_Hf": 0.53}}, "Si_O_Si_bridges": 45, "oxygens_on_one_Si": 6, "O_O_bonds": 0}, "structure_from_the_learned_potentials": {"cell_angstrom": [10.5, 10.5, 29.0], "elements": "Si O O O O O O O O O Si Si O Si O O O O O Si O O Si Si Si O O Si O O O O O Si Si Si Si O O O Si O Si O O Si O Si O O O O O O O Si Si O O Si O Si Si O O Si O O O O O Si Hf Hf O Hf Hf O O O Hf O Hf O O O O O O O O O O O Hf Hf O O O O O O O O O O O Hf O O O Hf O Hf Hf O Hf O O Hf O Hf Hf O O Hf O O Hf O O Hf Hf O Hf O O O Hf O Hf O O Hf Ga O O Ce O O O Ce O O Ga O Ga O O Ga O Ce O O Ce O", "tags": "0100100000001111101000011001101000111101010101101010101100100110000111101112121222122222222111221122211212211212121112121222111221112121111212211111111111111111111111", "positions_angstrom": [[1.001, 0.464, 6.272], [0.741, 0.425, 12.759], [0.733, 9.462, 5.646], [10.414, 1.648, 5.931], [2.738, 7.455, 9.891], [9.079, 9.995, 8.61], [3.467, 5.588, 7.485], [7.79, 6.24, 5.284], [2.524, 7.428, 5.659], [0.857, 7.606, 7.597], [3.625, 1.691, 6.736], [9.263, 5.832, 5.867], [7.772, 4.216, 12.204], [4.198, 7.977, 10.42], [3.64, 6.062, 16.327], [9.134, 1.987, 12.333], [10.042, 5.39, 12.128], [1.061, 4.887, 7.834], [0.769, 9.236, 9.966], [0.24, 6.236, 8.227], [2.949, 3.075, 7.223], [9.174, 3.035, 7.964], [0.988, 7.881, 5.995], [8.567, 5.346, 11.348], [2.484, 3.659, 11.248], [4.939, 6.402, 5.336], [7.831, 2.153, 5.906], [0.115, 1.54, 11.765], [0.244, 6.59, 9.791], [4.55, 7.909, 7.416], [4.848, 1.424, 10.395], [6.599, 3.22, 7.964], [0.977, 0.293, 7.878], [2.572, 4.368, 8.097], [7.737, 2.647, 11.812], [0.048, 10.42, 9.147], [0.978, 6.003, 12.542], [7.334, 9.109, 10.441], [10.41, 6.859, 5.274], [6.63, 8.69, 12.937], [3.802, 6.824, 6.451], [7.651, 2.395, 10.206], [9.294, 2.764, 6.34], [8.402, 4.768, 9.785], [5.089, 1.95, 6.068], [7.741, 8.392, 11.842], [2.757, 3.906, 9.654], [7.906, 3.385, 8.941], [1.178, 2.778, 11.648], [3.947, 0.714, 7.969], [4.46, 0.552, 13.044], [9.305, 6.053, 7.491], [10.412, 1.11, 10.212], [6.349, 5.993, 7.446], [2.175, 5.163, 11.797], [4.819, 1.727, 11.975], [7.565, 9.588, 8.94], [6.233, 4.165, 5.509], [1.663, 6.227, 13.998], [6.339, 5.727, 5.839], [6.504, 0.295, 8.714], [4.937, 0.346, 9.2], [1.229, 7.771, 10.356], [2.498, 0.951, 5.824], [7.126, 8.416, 7.921], [6.422, 2.822, 6.377], [9.533, 4.225, 5.615], [2.119, 3.644, 17.84], [5.402, 7.126, 9.698], [3.75, 2.977, 12.028], [4.407, 9.492, 9.896], [5.906, 7.376, 8.151], [1.705, 2.627, 19.528], [10.315, 0.461, 17.504], [6.9, 3.647, 15.381], [8.853, 7.103, 23.297], [3.27, 5.401, 18.266], [1.849, 8.357, 21.712], [3.626, 9.446, 19.992], [1.852, 0.383, 21.907], [3.602, 9.769, 22.196], [5.352, 8.357, 21.714], [8.869, 3.555, 15.923], [0.105, 5.953, 23.72], [3.602, 3.146, 23.668], [8.852, 5.631, 21.911], [0.102, 8.393, 23.669], [5.35, 3.107, 21.711], [7.098, 3.145, 23.667], [7.101, 8.396, 23.672], [3.603, 0.706, 23.721], [3.109, 8.965, 17.464], [3.676, 4.417, 20.026], [7.245, 1.914, 19.632], [3.602, 4.518, 22.196], [0.102, 9.768, 22.199], [5.595, 9.883, 15.352], [1.821, 6.768, 18.633], [0.103, 3.145, 23.665], [7.101, 0.706, 23.726], [1.852, 3.108, 21.711], [9.105, 7.076, 18.179], [3.558, 1.05, 16.304], [3.603, 5.956, 23.723], [0.068, 9.335, 20.104], [8.851, 8.358, 21.714], [5.354, 0.382, 21.907], [5.237, 4.942, 15.454], [3.735, 1.872, 19.57], [5.351, 5.632, 21.908], [8.523, 9.998, 18.092], [7.102, 9.768, 22.201], [9.295, 5.684, 15.847], [1.854, 7.103, 23.294], [5.419, 3.069, 19.45], [0.212, 3.485, 15.08], [8.797, 8.529, 19.498], [8.851, 0.381, 21.912], [7.043, 9.68, 20.107], [5.353, 1.853, 23.295], [7.076, 4.403, 20.025], [8.852, 1.854, 23.296], [5.351, 7.103, 23.297], [7.1, 5.956, 23.721], [4.796, 5.612, 13.721], [5.426, 8.334, 19.692], [0.005, 8.524, 14.827], [0.103, 0.706, 23.721], [1.853, 1.855, 23.294], [0.185, 4.08, 20.107], [8.638, 4.104, 17.859], [3.808, 0.349, 18.148], [7.1, 4.519, 22.196], [0.411, 8.962, 17.592], [0.103, 4.519, 22.195], [4.711, 6.926, 18.538], [5.64, 1.503, 17.799], [8.895, 1.688, 16.574], [8.886, 3.176, 19.624], [1.855, 5.633, 21.904], [4.658, 8.087, 16.487], [3.598, 8.396, 23.666], [8.851, 3.107, 21.712], [1.779, 8.703, 19.122], [10.498, 9.359, 13.275], [1.794, 0.583, 18.604], [6.358, 2.09, 12.49], [0.134, 7.092, 16.329], [7.135, 7.218, 19.744], [7.916, 6.796, 11.501], [9.149, 9.057, 12.185], [7.227, 5.844, 18.089], [4.088, 7.934, 12.044], [5.252, 4.343, 17.845], [3.458, 6.783, 13.518], [4.194, 3.21, 15.123], [7.0, 0.4, 18.577], [6.216, 6.67, 16.288], [5.576, 9.466, 18.001], [5.042, 9.299, 13.52], [1.055, 7.586, 11.976], [5.528, 1.506, 15.432], [3.896, 8.232, 14.582], [0.908, 0.916, 15.926], [1.98, 2.563, 15.541], [10.272, 1.818, 19.058]]}, "structure_after_r2SCAN": {"cell_angstrom": [10.5, 10.5, 29.0], "elements": "Si O O O O O O O O O Si Si O Si O O O O O Si O O Si Si Si O O Si O O O O O Si Si Si Si O O O Si O Si O O Si O Si O O O O O O O Si Si O O Si O Si Si O O Si O O O O O Si Hf Hf O Hf Hf O O O Hf O Hf O O O O O O O O O O O Hf Hf O O O O O O O O O O O Hf O O O Hf O Hf Hf O Hf O O Hf O Hf Hf O O Hf O O Hf O O Hf Hf O Hf O O O Hf O Hf O O Hf Ga O O Ce O O O Ce O O Ga O Ga O O Ga O Ce O O Ce O", "tags": "0100100000001111101000011001101000111101010101101010101100100110000111101112121222122222222111221122211212211212121112121222111221112121111212211111111111111111111111", "positions_angstrom": [[1.001, 0.464, 6.272], [0.792, 0.409, 12.627], [0.733, 9.462, 5.646], [10.414, 1.648, 5.931], [2.734, 7.474, 9.849], [9.079, 9.995, 8.61], [3.467, 5.588, 7.485], [7.79, 6.24, 5.284], [2.524, 7.428, 5.659], [0.857, 7.606, 7.597], [3.625, 1.691, 6.736], [9.263, 5.832, 5.867], [7.798, 4.222, 12.18], [4.194, 7.992, 10.379], [3.952, 5.95, 16.046], [9.149, 1.987, 12.334], [10.083, 5.376, 12.13], [1.061, 4.887, 7.834], [0.758, 9.249, 9.971], [0.24, 6.236, 8.227], [2.949, 3.075, 7.223], [9.174, 3.035, 7.964], [0.988, 7.881, 5.995], [8.617, 5.339, 11.325], [2.486, 3.662, 11.219], [4.939, 6.402, 5.336], [7.831, 2.153, 5.906], [0.126, 1.553, 11.717], [0.243, 6.597, 9.787], [4.55, 7.909, 7.416], [4.86, 1.479, 10.348], [6.599, 3.22, 7.964], [0.977, 0.293, 7.878], [2.572, 4.368, 8.097], [7.757, 2.652, 11.796], [0.041, 10.428, 9.141], [1.021, 6.002, 12.521], [7.332, 9.114, 10.432], [10.41, 6.859, 5.274], [6.631, 8.575, 12.87], [3.802, 6.824, 6.451], [7.66, 2.389, 10.199], [9.294, 2.764, 6.34], [8.434, 4.755, 9.771], [5.089, 1.95, 6.068], [7.778, 8.374, 11.804], [2.789, 3.906, 9.639], [7.906, 3.385, 8.941], [1.158, 2.813, 11.59], [3.947, 0.714, 7.969], [4.471, 0.52, 12.928], [9.305, 6.053, 7.491], [10.392, 1.151, 10.163], [6.349, 5.993, 7.446], [2.207, 5.172, 11.759], [4.824, 1.74, 11.93], [7.565, 9.588, 8.94], [6.233, 4.165, 5.509], [1.753, 6.228, 13.957], [6.339, 5.727, 5.839], [6.504, 0.295, 8.714], [4.944, 0.363, 9.19], [1.232, 7.784, 10.332], [2.498, 0.951, 5.824], [7.126, 8.416, 7.921], [6.422, 2.822, 6.377], [9.533, 4.225, 5.615], [2.504, 3.615, 17.562], [5.401, 7.126, 9.691], [3.728, 2.964, 12.021], [4.415, 9.512, 9.885], [5.906, 7.376, 8.151], [2.078, 2.581, 19.251], [10.71, 0.394, 17.219], [7.229, 3.598, 15.12], [9.266, 7.088, 22.987], [3.665, 5.375, 17.997], [2.263, 8.342, 21.403], [4.039, 9.435, 19.71], [2.266, 0.367, 21.598], [4.015, 9.754, 21.886], [5.765, 8.342, 21.405], [9.21, 3.499, 15.634], [0.519, 5.938, 23.411], [4.015, 3.131, 23.358], [9.266, 5.615, 21.601], [0.516, 8.378, 23.36], [5.764, 3.091, 21.401], [7.512, 3.13, 23.357], [7.515, 8.38, 23.362], [4.017, 0.691, 23.411], [3.484, 8.961, 17.233], [4.117, 4.408, 19.73], [7.648, 1.87, 19.328], [4.016, 4.503, 21.886], [0.516, 9.752, 21.889], [5.794, 9.822, 15.138], [2.222, 6.725, 18.398], [0.516, 3.129, 23.356], [7.515, 0.69, 23.416], [2.266, 3.092, 21.402], [9.547, 6.987, 17.95], [3.92, 1.082, 16.079], [4.016, 5.94, 23.414], [0.464, 9.341, 19.799], [9.265, 8.342, 21.405], [5.768, 0.366, 21.597], [5.571, 4.933, 15.147], [4.125, 1.866, 19.292], [5.764, 5.617, 21.598], [8.912, 9.922, 17.768], [7.515, 9.753, 21.891], [9.421, 5.674, 15.64], [2.267, 7.087, 22.985], [5.824, 3.058, 19.158], [0.571, 3.542, 14.859], [9.208, 8.491, 19.212], [9.265, 0.366, 21.602], [7.462, 9.652, 19.803], [5.766, 1.838, 22.985], [7.48, 4.38, 19.701], [9.265, 1.838, 22.986], [5.765, 7.088, 22.987], [7.514, 5.941, 23.411], [4.93, 5.576, 13.452], [5.838, 8.3, 19.395], [0.12, 8.494, 14.695], [0.516, 0.69, 23.412], [2.267, 1.839, 22.985], [0.586, 4.041, 19.792], [9.028, 4.036, 17.561], [4.191, 0.335, 17.908], [7.514, 4.503, 21.886], [0.806, 8.893, 17.336], [0.517, 4.503, 21.886], [5.079, 6.92, 18.228], [6.031, 1.478, 17.523], [9.239, 1.633, 16.291], [9.284, 3.131, 19.328], [2.268, 5.617, 21.595], [5.016, 8.084, 16.253], [4.012, 8.381, 23.357], [9.265, 3.092, 21.403], [2.186, 8.654, 18.873], [10.591, 9.33, 13.151], [2.176, 0.568, 18.317], [6.37, 2.092, 12.469], [0.419, 7.007, 16.115], [7.529, 7.192, 19.373], [8.001, 6.798, 11.43], [9.153, 9.09, 12.163], [7.643, 5.79, 17.729], [4.073, 7.966, 11.994], [5.656, 4.315, 17.529], [3.569, 6.734, 13.465], [4.565, 3.168, 14.846], [7.412, 0.365, 18.26], [6.53, 6.641, 15.96], [5.976, 9.453, 17.729], [5.049, 9.271, 13.367], [1.066, 7.591, 11.955], [5.869, 1.49, 15.198], [3.983, 8.2, 14.492], [1.271, 0.927, 15.645], [2.36, 2.597, 15.355], [10.651, 1.773, 18.751]]}, "run_times": ["melt and quench of 2 cells with the learned potential PET-MAD, 64 runs (166 atoms): 2,570 to 5,156 s each on 4 vCPUs (AMD EPYC, Intel Xeon).", "r²SCAN relaxation, 128 runs (166 atoms): 388 to 4,850 s each on 16 vCPUs (AMD EPYC, Intel Xeon).", "HSE06 single point, 4 runs (166 atoms): 879 to 1,239 s each on 16 vCPUs (AMD EPYC, Intel Xeon)."]}